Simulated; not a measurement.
{"step": "Zr(CH3O)(MeCp)2(CH3)* → Zr(MeCp)2(CH3)* + CH3O*", "abbreviations": {"MeCp": "methylcyclopentadienyl, C6H7"}, "face": "ZrSi₂(021)", "about": "Part of a network of reactions for the thermal atomic layer deposition of ZrSi2 on itself. The slab was cut from the crystal at rev-vdW-DF2's lattice (a = 3.698, b = 14.789, c = 3.674 Å), and is 8.9 Å thick, with its lowest 56% of atoms held and Si outermost. In rev-vdW-DF2 it had the lowest surface energy, by only 2.8%, of 36 endings of 9 low-index faces that aren't polar, each in its smallest cell, at chemical potentials midway between those of the film's equilibria with its two neighbouring solids. In rev-vdW-DF2's tests of this slab with Cl, CO and an adatom, a finer k-mesh than the energies' moved an energy of adsorption by up to 0.02 eV (1.3%), a wider cell (where the site was the same) by 0.03 eV (2.3%), and more held layers by 0.10 eV (7.1%), where the percentages are of those energies' mean size. By rev-vdW-DF2's static energies this ending would take up more Si even at the film's Si-poor limit, so a lone fragment here binds to a face that would probably be partly covered.", "method": "Plane-wave PAW DFT in our DFT code. rev-vdW-DF2 made the structures and vibrations, from starts that learned potentials proposed, and r²SCAN+rVV10, optB88-vdW and RPBE are single points on those structures. optB88-vdW is close kin to rev-vdW-DF2, so their agreement shows little, and RPBE has no dispersion, so it binds large fragments too weakly. A star marks what is adsorbed. Each fragment is alone in its cell on a clean face, where a film that grows is crowded and rough. Energies are electronic, with no zero-point energy unless they say so. The slab is Zr30Si60, with its lowest 50 atoms held, in a cell of 1.53 nm² by 30 Å, with a dipole correction. Its k-mesh is 2×2 shifted for structures and 2×2 shifted for energies, which are extrapolated from a Gaussian smearing of 0.2 eV. Each energy had a search for lower electronic states. rev-vdW-DF2's also tested for a magnet, and the other methods have spin only where it found one. Wavenumbers are with the slab held still, so by the reduced mass the stretch of a bond to one of its atoms is too low, by up to about half where that atom is much the lighter. Reactants and products are each at their lowest found, and apart, from runs that aren't among those timed here. For a metal complex that any cycle doses, a whole silane, H2, O2, O3 and N2O, that is only among the forms in which it lands from the gas. Free molecules and solids were relaxed in rev-vdW-DF2 too, in cells and meshes of their own, and each method has one cutoff for them and the slab. Atoms count as bonded within 1.22 times the sum of their covalent radii plus 0.1 Å, and hollows of different stacking aren't told apart.", "search": "The learned potential PET-MAD began 18 scans and 40 guesses with the bonds half made, and refined the lowest, which it also tried at 24 other places. Another learned potential climbed from 32 copies of the lowest tops. DFT tried 3 of the lowest paths, and a lower one may exist. Moves between sites and conformers are taken to be faster than the step. One calculator jumped between all these structures, which is the likely cause of any warning on its trajectory's energy.", "known_errors": ["Against 15 barriers of small molecules on Ru, Rh, Ir and NiAl, derived from measurements (three are those of functionals that match molecular beams, one of them RPBE), the mean absolute error was 0.41 eV (46% of the mean size) in rev-vdW-DF2, 0.50 (55%) in r²SCAN+rVV10, 0.35 (39%) in optB88-vdW and 0.16 (18%) in RPBE. On average rev-vdW-DF2 put the 7 from the gas 0.56 eV (77%) too low, the 5 splittings on the surface 0.29 eV (31%) too low and the 3 recombinations 0.28 eV (22%) too high. In rev-vdW-DF2, 29 differences between them of over 0.2 eV (0.87 on average) were 58% off, and 86% had the right sign. So rev-vdW-DF2 missed our pass mark (0.2 eV and 25%, with differences under 50% off and 85% right in sign). RPBE met it. Trends between faces are barely tested. No measured case had a halogen, a precursor or a large ligand, or was on Mo or a silicide.", "In all 26 whole reactions that were checked against tabulated enthalpies (of metal halides, carbonyls and RuO₄), all four methods put the way from the gaseous precursor to the film too far uphill, by a mean 1.6 to 1.9 eV a molecule (47% to 57% of the mean size). Their spread doesn't show this error, and how it's shared among the steps is unknown.", "A random 162 steps were searched again on PET-MAD alone, about three times as hard and from another seed. In rev-vdW-DF2 its top was over 0.1 eV lower (about 14% of a typical barrier) in 24, and that much higher in 11. Only 10 of the lower ones were converged saddles that lead to the products, and those were at most 0.5 eV lower.", "As a test of the program alone, VASP made r²SCAN+rVV10 single points on the same structures for 1099 steps of smaller fragments without spin. Its barriers differed from our DFT code's by a mean 0.004 eV (0.6% of their mean size), and by at most 0.03."], "outcome": "On the lowest proposed path DFT couldn't converge this step's saddle, so the barrier is only an estimate, which may be too high or too low. The top is no stationary point: DFT relaxed it with its reacting coordinates held where PET-MAD's path was highest, and with springs on any other bond within the adsorbate that was about to part. ", "reaction_energy_eV": {"rev-vdW-DF2": -0.59, "r²SCAN+rVV10": -0.62, "optB88-vdW": -0.47, "RPBE": 0.14, "range": "0.76 eV, 167% of their mean size (0.15 eV without RPBE)", "signs": "differ, but only by RPBE's"}, "in_rev-vdW-DF2": {"apart": {"Zr(CH3O)(MeCp)2(CH3)*": "C to 1 Si and 1 Zr; H to 1 Zr", "Zr(MeCp)2(CH3)*": "Zr to 2 Si; C to 1 Si and 1 Zr", "CH3O*": "O to 1 Si and 1 Zr"}, "at_the_top": {"bonds_to_the_slab_Å": {"C2–Si(s)": [1.95], "C2–Zr(s)": [2.78], "O36–Si(s)": [1.8], "O36–Zr(s)": [2.37]}, "own_bonds_Å": {"Zr1–C2": 2.72, "Zr1–H3": 2.36, "Zr1–H5": 2.31, "Zr1–C10": 2.52, "C6–C10": 1.5, "Zr1–C11": 2.49, "C10–C11": 1.42, "Zr1–C13": 2.46, "C11–C13": 1.43, "Zr1–C15": 2.46, "C13–C15": 1.42, "Zr1–C17": 2.45, "C10–C17": 1.43, "C15–C17": 1.43, "Zr1–C23": 2.57, "C19–C23": 1.5, "Zr1–C24": 2.48, "C23–C24": 1.42, "Zr1–C26": 2.41, "C24–C26": 1.43, "Zr1–C28": 2.42, "C26–C28": 1.43, "Zr1–C30": 2.5, "C23–C30": 1.42, "C28–C30": 1.43, "C32–O36": 1.44}, "bader_charge_e": -0.96, "bader_charges_e": {"Zr1": 1.68, "C2": -0.75, "C6": 0.04, "C10": -0.12, "C11": -0.16, "C13": -0.15, "C15": -0.16, "C17": -0.2, "C19": 0.03, "C23": -0.1, "C24": -0.18, "C26": -0.16, "C28": -0.18, "C30": -0.17, "C32": 0.44, "O36": -1.34}, "work_function_eV": {"clean": 4.93, "with_it": 3.16}, "d_band_centre_of_the_bonded_atoms_when_clean_eV": 1.31, "moment_of_the_cell_μB": 0.88, "largest_move_of_a_slab_atom_Å": 0.26, "wavenumbers_cm-1": "22i 31 43 49 55 57 68 73 123 135 145 170 175 183 195 202 212 226 245 280 283 292 313 318 327 335 347 352 375 402 508 590 593 596 607 619 625 679 751 765 776 796 823 830 832 837 840 865 879 922 926 959 962 963 1006 1007 1009 1012 1026 1031 1051 1057 1123 1135 1155 1209 1216 1220 1222 1321 1333 1341 1361 1366 1367 1377 1379 1384 1386 1415 1423 1430 1431 1438 1445 1447 1470 1475 2699 2706 2733 2831 2930 2934 2951 2977 2987 3015 3017 3021 3067 3094 3113 3119 3125 3135 3143 3154", "structure_Å": "Zr1 0.00 0.00 3.41; C2 1.19 -0.61 1.04; H3 0.51 0.27 1.13; H4 2.25 -0.24 1.10; H5 1.14 -1.33 1.90; C6 -3.63 -0.10 3.63; H7 -3.81 0.19 2.58; H8 -4.47 -0.76 3.92; H9 -3.68 0.80 4.26; C10 -2.34 -0.85 3.78; C11 -1.62 -1.05 4.99; H12 -1.84 -0.58 5.94; C13 -0.57 -2.00 4.74; H14 0.14 -2.37 5.47; C15 -0.63 -2.37 3.37; H16 -0.01 -3.11 2.87; C17 -1.71 -1.64 2.78; H18 -2.05 -1.74 1.74; C19 0.70 3.60 3.49; H20 -0.28 3.93 3.86; H21 1.45 4.34 3.82; H22 0.70 3.63 2.39; C23 1.07 2.25 4.03; C24 0.53 1.64 5.19; H25 -0.25 2.06 5.83; C26 1.24 0.42 5.43; H27 1.10 -0.24 6.28; C28 2.20 0.26 4.38; H29 2.93 -0.54 4.29; C30 2.07 1.39 3.52; H31 2.66 1.58 2.62; C32 -2.00 2.34 1.81; H33 -1.74 3.41 1.89; H34 -1.70 1.83 2.76; H35 -3.08 2.24 1.68; O36 -1.28 1.75 0.70; Zr(s) 2.49 0.51 -1.15; Si(s) 0.62 -1.56 -0.57; Zr(s) -0.28 2.95 -1.07; Si(s) -2.14 0.88 -0.62"}}, "notes": ["Zr(CH3O)(MeCp)2(CH3)* is taken as it lands from the gas, with no full bond from its Zr to the slab. A form with one may be much lower, and may be the one in which it lands on another face.", "Whatever has over nine atoms other than H is in a wider cell than the rest. Each energy is taken against its own cell's clean slab."], "run_times": ["a search for a fragment's poses with the learned potential PET-MAD (126 atoms): 1,315 s on 16 vCPUs (Intel Xeon).", "a search for a step's saddles with the learned potential PET-MAD (126 atoms): 4,025 s on 16 vCPUs (Intel Xeon).", "rev-vdW-DF2 search for a saddle and its ends in our DFT code, with the learned potential PET-MAD choosing the steps (126 atoms): 10,925 s on 16 vCPUs (Intel Xeon).", "rev-vdW-DF2 relaxation of a slab in our DFT code (90 atoms): 52 s on 16 vCPUs (AMD EPYC).", "rev-vdW-DF2 single point on a slab in our DFT code, with a search for lower electronic states, 3 runs (90 to 126 atoms): 37 to 486 s each on 16 vCPUs (AMD EPYC, Intel Xeon).", "r²SCAN+rVV10 single point on a slab in our DFT code, with a search for lower electronic states, 2 runs (90 to 126 atoms): 193 to 381 s each on 16 vCPUs (Intel Xeon).", "optB88-vdW single point on a slab in our DFT code, with a search for lower electronic states, 2 runs (90 to 126 atoms): 37 to 204 s each on 16 vCPUs (AMD EPYC).", "RPBE single point on a slab in our DFT code, with a search for lower electronic states, 2 runs (90 to 126 atoms): 56 to 317 s each on 16 vCPUs (Intel Xeon).", "searches for saddles and their ends with a learned potential, and not DFT (126 atoms): 28 s on one shared H100.", "rev-vdW-DF2 force constants of an adsorbate by finite differences in our DFT code, 6 runs (126 atoms): 1,275 to 4,411 s each on 16 vCPUs (AMD EPYC, Intel Xeon)."]}